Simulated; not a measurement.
{"formula": "YbRu2P2", "space_group": "I4/mmm", "property": "band gap", "method": {"name": "HSE06, without phonons or spin–orbit coupling, but for the values that name the coupling", "program": "dft", "known_error": "In our tests HSE06 closed several narrow gaps, of up to 0.3 eV, and an optical one of 0.75 eV. A zero can also be false where the real crystal has a lower symmetry."}, "notes": ["The remaining notes are on the crystal's structure and ground state.", "r²SCAN binds trivalent Yb too weakly, by about 0.6 eV for each Yb atom beyond its usual error, and divalent YbCl₂ by 0.4, in our tests against measurement. It also puts Yb's filled 4f levels too high, which narrows the gap of a compound of divalent Yb or closes it."], "caution": "The crystal's structure or ground state is in some doubt; see the notes after the results.", "values": {"band_gap_eV": 0.0, "band_gap_with_spin_orbit_eV": 0.0}, "structure": {"cell": {"a": 4.031, "c": 9.579}, "sites": [["Yb", "2a", 0, 0, 0], ["Ru", "4d", 0, 0.5, 0.25], ["P", "4e", 0, 0, 0.3719]], "relaxed_in": "r²SCAN", "starting_structure": "a calculated one from the Materials Project"}, "ground_state": {"method": "r²SCAN", "program": "dft", "energy_above_hull_meV_per_atom": 0, "band_gap_eV": 0.0, "band_gap_with_spin_orbit_eV": 0.0, "magnetic_order": "none"}, "notes_on_the_results": {"notes": ["When HSE06 is made self-consistent with spin–orbit coupling, there is still no gap.", "The remaining notes are on the crystal's structure and ground state.", "Spin–orbit coupling takes the ground state's density of states at the Fermi level from 0.45 to 0.75 per eV per atom. So large a change may come from a sharp peak, and is then unreliable."]}, "run_times": {"this_property": ["HSE06 single point with band energies (5 atoms, 243 k-points, bands at 7 k-points): 97 s on 16 vCPUs (AMD EPYC).", "r²SCAN+SOC single point with band energies (5 atoms, 400 k-points, with a search for the band edges over many further k-points): 27 s on 16 vCPUs (AMD EPYC).", "HSE06+SOC single point with band energies (5 atoms, 243 k-points, bands at 3 k-points): 3.4 min on 16 vCPUs (AMD EPYC).", "Together these used 87 vCPU-minutes."]}}